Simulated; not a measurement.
{"formula": "MoOBr2", "space_group": "Immm", "property": "relaxed structure and formation energy", "method": {"name": "r²SCAN+U+rVV10 (U = 2.7 eV on Mo)", "program": "our DFT code", "known_error": "On oxides and halides with a U in our tests, it missed measured formation enthalpies by 0.03 eV per atom and volumes by 2% on average. Its competing phases and elements may have used any of our builds. Put on one zero, their energies agreed within 0.13 meV per atom in nine of ten, but about one magnetic run in fifty ended in another state."}, "notes": ["A learned potential took the relaxation's first steps, and DFT finished it. No distortion of lower symmetry was looked for, except any that an order of spins or orbitals brings, so the crystal may be unstable against one.", "The hull is built from a list of measured and predicted phases of these elements, in the same method. Most of those were relaxed by a learned potential and then loosely by DFT, which in a few left the potential's cell as it was.", "The energies of the metals with a U, and of O₂, F₂ and Cl₂, each have a shift that is fitted to measured formation enthalpies.", "The states at the Fermi level are averaged over about 0.1 eV.", "The formation energy is relative to Mo's fitted energy, O₂'s fitted energy and solid Br₂.", "In r²SCAN+U, our DFT code puts Mo₂O₃, of which our lists have no measured sample, 0.2 eV per Mo below a mixture of Mo and MoO₂, with the metal at its fitted energy. VASP, whose U acts on other orbitals, puts it 0.1 eV above. So the energy of a reaction in which trivalent Mo changes its valence is unsure by a few tenths of an eV per Mo, which can bear on the energy above the hull.", "r²SCAN+U+rVV10 can choose the wrong magnetic order, or give one to a crystal that really has none."], "caution": "Some of these results are doubtful; see the notes after them.", "structure": {"cell": {"a": 3.717, "b": 3.8, "c": 12.835}, "sites": [["Mo", "2a", 0, 0, 0], ["O", "2d", 0.5, 0, 0.5], ["Br", "4j", 0.5, 0, 0.1444]], "relaxed_in": "r²SCAN+U+rVV10 (U = 2.7 eV on Mo)", "before_relaxation": {"source": "a calculated one from the Open Quantum Materials Database", "space_group": "C2/m", "cell": {"a": 14.573, "b": 3.802, "c": 6.881, "beta": 104.99}, "sites": [["Mo", "4i", 0.0002, 0, 0.2926], ["O", "4i", 0.4998, 0, 0.7115], ["Br", "4i", 0.1223, 0, 0.0667], ["Br", "4i", 0.1494, 0, 0.5825]]}}, "values": {"formation_energy_eV_per_atom": -1.162, "energy_above_hull_meV_per_atom": 63, "band_gap_eV": 0.0, "states_at_fermi_level_per_eV_per_atom": 0.11, "unenhanced_sommerfeld_coefficient_mJ_per_K2_per_mol_of_atoms": 0.26, "density_g_per_cm3": 4.98, "volume_Å3_per_atom": 22.66, "magnetic_order": "antiferromagnetic", "kind_of_order_is_decided_in_this_method": true, "net_moment_μB_per_formula_unit": 0.0, "dimensions_of_bonding": 2, "is_polar": false, "nearest_neighbours_Å": {"Mo–O": 1.9, "Mo–Br": 2.62}, "neighbours": {"Mo": "2 O at 1.90 Å (180° apart) and 4 Br at 2.62 Å [MoO₂Br₄ octahedron]", "O": "2 Mo at 1.90 Å (180° apart)", "Br": "2 Mo at 2.62 Å (90° apart)"}, "shortest_distances_of_other_pairs_Å": {"Mo–Mo": 3.72}, "lowest_mixture_of_other_formulas": [{"formula": "MoBr3", "space_group": "R-3", "share_of_atoms": 0.667, "formation_energy_eV_per_atom": -0.895, "structure_is_by_analogy": true}, {"formula": "MoO3", "space_group": "P2_1/c", "share_of_atoms": 0.333, "formation_energy_eV_per_atom": -1.882, "structure_is_from": "the Materials Project"}], "energy_above_that_mixture_meV_per_atom": 63}, "notes_on_the_results": {"notes": ["The crystal's relaxation began in space group C2/m with 8 atoms in the primitive cell, and ended within 0.03 Å of the higher symmetry of space group Immm.", "Through its 2 O and 4 Br, Mo shares edges with 2 Mo, and corners with 2 Mo (Mo–O–Mo 180°).", "The strongest bonds, judged by their lengths, form layers, and the shortest contact between those is Br–Br at 3.80 Å.", "The MoO₃ in the mixture lies 24 meV per atom below a measured form, which is in space group Pnma (COD 9014987).", "Another structure of this formula, one from OQMD in space group C2/m, is level with the crystal, and has nearly the same volume.", "Occupations of the d shells' natural orbitals, out of 1 for each spin, with U = 2.7 eV on Mo: Mo, majority 0.99, 0.75, 0.74, 0.40, 0.38 and minority 0.34 × 2, 0.18 × 2, 0.08.", "The electrons with a U may settle in several states, and this is the lowest that a search found in this cell.", "A U works against bonds between atoms of Mo or W, and favours moments in their place. In our tests the U stretched the Mo–Mo pairs of four halides 0.6 to 0.7 Å beyond their measured lengths, which r²SCAN alone missed by 0.2 to 0.3. It stretched two other crystals' by 0.2, and left several as they were. In this crystal, atoms of Mo or W have moments, and their polyhedra share edges or faces. Not all such neighbours really bond. But if these do, their moments, their couplings and the gap may be false, and a form with shorter bonds may be more stable. An oxide may also seem much more stable than it is: of 36 with such moments, the U lowered the energy above the hull in 28, and by over 100 meV per atom in 11.", "The crystal comes out as a metal with its U, which suits insulators: a U favours moments, and an order of charges or orbitals that would open a gap can be missed."]}, "run_times": {"relaxation_and_ground_state": ["The learned potential PET-MAD, first guess at the structure, which DFT may not use (8 atoms): 17 s on 4 vCPUs (AMD EPYC).", "Our DFT code, r²SCAN+U+rVV10 single point, 18 runs: from 21 s (8 atoms, 120 k-points, spin-polarised, light settings) to 50 s (8 atoms, 128 k-points, spin-polarised, light settings) on 4 vCPUs (Intel Xeon), summing to 8.7 min.", "Our DFT code, r²SCAN+U+rVV10 single point, 21 runs (spin-polarised): from 6 s (16 atoms, 64 k-points, light settings) to 56 s (16 atoms, 60 k-points, light settings) on 16 vCPUs (Intel Xeon), summing to 5.2 min.", "Our DFT code, r²SCAN+U+rVV10 search for the lowest filling of the orbitals, 2 runs (spin-polarised, light settings): 82 s (16 atoms, 8 k-points) and 5.0 min (8 atoms, 15 k-points) on 4 vCPUs (Intel Xeon).", "Our DFT code, r²SCAN+U+rVV10 relaxation, 13 runs (spin-polarised): from 15 s to 63 s (both of those: 8 atoms, 240 k-points, 8 steps) on 16 vCPUs, summing to 7.4 min.", "Our DFT code, r²SCAN+U+rVV10 single point with band energies (8 atoms, 540 k-points, bands at 348 k-points, spin-polarised): 42 s on 16 vCPUs (Intel Xeon).", "Together these used 4.6 vCPU-hours."]}}